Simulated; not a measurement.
{"formula": "Na2Pd3O4", "space_group": "Immm", "property": "effective masses", "method": {"name": "r²SCAN without spin–orbit coupling or phonons, as the bare bands' conductivity masses, averaged over each edge's carriers at 300 K", "program": "The DFT code and BoltzTraP2 26.3.1"}, "notes": ["A carrier's mass is the harmonic mean over directions.", "The distance to the next band is the least at one k-point, among the states within 0.1 eV of the edge.", "Coordinates of k are in the reciprocal axes of the conventional cell."], "caution": "Some of these results are doubtful; see the notes after them.", "values": {"electron_mass_mₑ": 2.1, "electron_masses_by_direction_mₑ": {"along b": 0.92, "along a": 3.3, "along c": 44}, "electron_density_of_states_mass_mₑ": 4.9, "effective_density_of_conduction_states_at_300_K_per_cm3": 2.7e+20, "conduction_bottom_at": "near k = (0.47, 0, 0)", "distance_to_the_next_conduction_band_eV": 0.72, "hole_mass_mₑ": 0.84, "hole_masses_by_direction_mₑ": {"along a": 0.31, "along b": 2.9, "along c": 22}, "hole_density_of_states_mass_mₑ": 2.7, "effective_density_of_valence_states_at_300_K_per_cm3": 1.1e+20, "valence_top_at": "zone-boundary point k = (0.5, 0, 0.5)", "distance_to_the_next_valence_band_eV": 0.73}, "structure": {"cell": {"a": 3.056, "b": 5.467, "c": 13.136}, "sites": [["Na", "4i", 0, 0, 0.2018], ["Pd", "2b", 0, 0.5, 0.5], ["Pd", "4j", 0.5, 0, 0.3932], ["O", "8l", 0, 0.2464, 0.3842]], "relaxed_in": "r²SCAN", "starting_structure": "a calculated one from the Materials Project"}, "ground_state": {"method": "r²SCAN", "program": "dft", "energy_above_hull_meV_per_atom": 0, "magnetic_order": "none"}, "notes_on_the_results": {"notes": ["The conduction band comes within 0.02 eV of its bottom at the zone-boundary point k = (0.5, 0, 0.5) too.", "HSE06 puts the conduction bottom near k = (0.28, 0.5, 0), so the electrons' masses may differ from these.", "The gap of these bands, 0.58 eV, is well under HSE06's with spin–orbit coupling, 1.98, so their edges may be other states than the real ones, or have other shapes.", "The remaining notes are on the crystal's structure and ground state.", "In our tests on compounds of Rh, Ir, Pd, Pt or Au with oxygen or a halogen, so narrow a gap in r²SCAN was typically 45 to 65% narrower than HSE06's, which may itself be too wide."], "on_the_method": {"known_error": "These bands' gap is far from HSE06's, which our tests don't cover, and a light band's mass can then be off by a factor of two or more."}}, "run_times": {"this_property": ["r²SCAN single point with band energies, 3 runs (9 atoms, 200 k-points): from 7 s (bands at 45 k-points) to 11 s (bands at 93 k-points) on 4 vCPUs (AMD EPYC), summing to 25 s.", "r²SCAN single point with band energies, 4 runs (9 atoms, 200 k-points): from 4 s (bands at 256 k-points) to 7 s (bands at 286 k-points) on 16 vCPUs (AMD EPYC), summing to 23 s.", "BoltzTraP2, band interpolation and Boltzmann transport (9 atoms, 3 bands, 648 irreducible k-points): 39 s on 4 vCPUs (AMD EPYC).", "Together these used 10 vCPU-minutes."]}}